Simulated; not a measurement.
{"formula": "Mg3RhIn3", "space_group": "P6_3/mmc", "property": "orbital make-up of the electronic states", "method": {"name": "r²SCAN, with Löwdin's projections of the states", "program": "our DFT code", "known_error": "In our tests on 61 crystals, our DFT code and VASP agreed within 0.05 eV on a centre and 1 point on a share nine times in ten, but another choice of orbitals often changes a share by 10 to 60% of itself, and typically moves a centre by 0.1 eV, or by 0.3 for an early metal's d and 0.7 for a metal's p."}, "notes": ["Our DFT code projects the states on free atoms' orbitals, made orthogonal by Löwdin's method, and our own script averages over energy, so counts and shares are approximate.", "A shell's centre is the mean energy of the middle 80% of its filled states, over all its element's atoms, and its marks are the means around their 10% and 90% points. Its count includes its share of the bonds, so a formally empty shell has one too.", "Energies are from the Fermi level, and states are counted down to −12 eV, or −17 for In 5s and In 5p. A shell may have gaps between its marks, so its centre is a mean and needn't be a level. Weight in a distant band can pull a mark far out, and the centre too.", "Densities of states are of both spins, and are converged to about 5%, except beside narrow peaks and in dips. Those at the Fermi level are averaged over about 0.1 eV, so beside a steep edge they take in its tail.", "The rest of the states lies in shells that aren't named, such as most elements' outer s, or in no orbital, as between the atoms. Most metals' empty p shells aren't projected on, so their neighbours' counts and shares take in part of that weight.", "These states are calculated without spin–orbit coupling, which would split In 5p."], "values": {"filled_shells": {"Rh 4d": {"electrons_per_atom": 8.8, "centre_eV": -2.47, "lower_mark_eV": -3.7, "upper_mark_eV": -1.3}, "In 5s": {"electrons_per_atom": 1.3, "centre_eV": -5.49, "lower_mark_eV": -8.3, "upper_mark_eV": -1.8}, "In 5p": {"electrons_per_atom": 2.4, "centre_eV": -3.03, "lower_mark_eV": -6.9, "upper_mark_eV": -0.6}}, "states_at_the_fermi_level_per_eV_per_atom": 0.37, "mean_states_per_eV_per_atom_in_ranges_from_the_fermi_level": {"−1.5 to 0 eV": 0.4, "−0.3 to 0 eV": 0.42, "0 to 0.3 eV": 0.35, "0 to 1.5 eV": 0.33}, "shares_at_the_fermi_level_percent": {"In 5p": 50, "Rh 4d": 19, "In 5s": 11, "the rest": 20}, "states_at_the_fermi_level_per_eV_per_atom_of_its_element": {"Rh 4d": 0.48, "In 5s": 0.094, "In 5p": 0.43}}, "structure": {"cell": {"a": 8.678, "c": 4.451}, "sites": [["Mg", "6h", 0.5569, 0.1138, 0.25], ["Rh", "2c", "1/3", "2/3", 0.25], ["In", "6h", 0.1495, 0.299, 0.25]], "relaxed_in": "r²SCAN", "starting_structure": "a calculated one from the Alexandria database"}, "ground_state": {"method": "r²SCAN", "program": "our DFT code", "energy_above_hull_meV_per_atom": 42, "magnetic_order": "none"}, "notes_on_the_results": {"notes": ["Within 1.5 eV of the Fermi level the density of states, per eV and atom and averaged over about 0.1 eV, is highest (0.62) at the lower end of that range. Within 1.5 eV of the Fermi level it is lowest (0.31) at −0.75 eV."]}, "run_times": {"this_property": ["Our DFT code, r²SCAN single point with density of states (14 atoms, 200 k-points, 1,215-point k-mesh for the density of states): 19 s on 16 vCPUs (AMD EPYC)."]}}